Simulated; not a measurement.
{"formula": "AgCuS", "space_group": "Cmcm", "property": "spontaneous polarisation and its reversal", "method": {"name": "the symmetry of the structure as r²SCAN relaxed it, within 0.03 Å", "program": "dft", "known_error": "A shallow polar well can be lost in this method, as that of SbSI, a real ferroelectric, was in our tests."}, "notes": ["The remaining notes are on the crystal's structure and ground state.", "r²SCAN puts Cu's and Ag's filled d levels too high, so such a compound's gap is typically 0.6 to 1.1 eV too narrow, and can close."], "structure": {"cell": {"a": 3.93, "b": 6.767, "c": 8.273}, "sites": [["Ag", "4a", 0, 0, 0], ["Cu", "4c", 0, 0.4708, 0.25], ["S", "4c", 0, 0.8072, 0.25]], "relaxed_in": "r²SCAN", "starting_structure": "a measured one from the Crystallography Open Database"}, "values": {"spontaneous_polarisation_μC_per_cm2": 0}, "ground_state": {"method": "r²SCAN", "program": "dft", "energy_above_hull_meV_per_atom": 17, "magnetic_order": "none"}, "notes_on_the_results": {"notes": ["The polar starting structure relaxes into one that isn't polar, and so has nothing to reverse.", "The remaining notes are on the crystal's structure and ground state.", "The crystal's relaxation began in space group Cmc2_1 with 6 atoms in the primitive cell, and ended within 0.03 Å of the higher symmetry of space group Cmcm."]}}